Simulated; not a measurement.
{"formula": "FeNbF6", "space_group": "P-1", "property": "shifts of the vibrations at Γ with pressure", "method": {"name": "harmonic modes at Γ, from force constants by displacements in r²SCAN+U, in cells with 2% less and more volume, with the shape and atoms relaxed, in the same magnetic order", "program": "The DFT code, with our own scripts for the modes and their slopes", "known_error": "We haven't tested a magnet's slopes against measurement, but in 14 insulators without moments, half of 62 measured slopes, all under 10 cm⁻¹ per GPa, were met within 0.4."}, "notes": ["A Grüneisen parameter is −d ln ν/d ln V, and a slope is that times the frequency over the bulk modulus, both at zero pressure and 0 K.", "In our tests, two codes' Grüneisen parameters differed by up to 0.15 for lines above 170 cm⁻¹, and mostly by up to 0.4 for those from 90 to 150, and none under 90 was compared. For a line near 90 cm⁻¹ that pressure softens fast, they were −5.9 and −4.4.", "Polar modes are taken at their transverse frequencies.", "The cell's angles change too, so the axes' changes needn't add up to the volume's.", "The remaining notes are on the crystal's structure and ground state.", "r²SCAN+U can choose the wrong magnetic order, or give one to a crystal that really has none."], "caution": "The crystal's structure or ground state is in some doubt; see the notes after the results.", "values": {"highest_mode_slope_cm-1_per_GPa": -6.6, "highest_mode_gruneisen_parameter": -0.11, "least_gruneisen_parameter_of_modes_from_50_cm-1": -1.2, "modes": [{"frequency_cm-1": 93, "symmetry": "Ag", "allowed_in": "Raman", "gruneisen_parameter": 4.0, "slope_cm-1_per_GPa": 35.0, "kinetic_energy_and_motion": "F 100%"}, {"frequency_cm-1": 101, "symmetry": "Ag", "allowed_in": "Raman", "gruneisen_parameter": 3.1, "slope_cm-1_per_GPa": 29.1, "kinetic_energy_and_motion": "F 100%"}, {"frequency_cm-1": 123, "symmetry": "Au", "allowed_in": "infrared", "gruneisen_parameter": -1.2, "slope_cm-1_per_GPa": -13.7, "kinetic_energy_and_motion": "F 89%"}, {"frequency_cm-1": 139, "symmetry": "Au", "allowed_in": "infrared", "gruneisen_parameter": -0.6, "slope_cm-1_per_GPa": -7.5, "kinetic_energy_and_motion": "F 88%"}, {"frequency_cm-1": 165, "symmetry": "Au", "allowed_in": "infrared", "gruneisen_parameter": 0.6, "slope_cm-1_per_GPa": 8.7, "kinetic_energy_and_motion": "F 75%, Fe 21%"}, {"frequency_cm-1": 175, "symmetry": "Ag", "allowed_in": "Raman", "gruneisen_parameter": 2.31, "slope_cm-1_per_GPa": 38.0, "kinetic_energy_and_motion": "F 100%"}, {"frequency_cm-1": 187, "symmetry": "Au", "allowed_in": "infrared", "gruneisen_parameter": -0.11, "slope_cm-1_per_GPa": -2.0, "kinetic_energy_and_motion": "F 44%, Fe 37%, Nb 19%"}, {"frequency_cm-1": 193, "symmetry": "Au", "allowed_in": "infrared", "gruneisen_parameter": 0.12, "slope_cm-1_per_GPa": 2.2, "kinetic_energy_and_motion": "F 49%, Fe 34%, Nb 17%"}, {"frequency_cm-1": 211, "symmetry": "Ag", "allowed_in": "Raman", "gruneisen_parameter": 1.77, "slope_cm-1_per_GPa": 35.0, "kinetic_energy_and_motion": "F 100%"}, {"frequency_cm-1": 212, "symmetry": "Au", "allowed_in": "infrared", "gruneisen_parameter": 0.12, "slope_cm-1_per_GPa": 2.3, "kinetic_energy_and_motion": "F 76%"}, {"frequency_cm-1": 228, "symmetry": "Ag", "allowed_in": "Raman", "gruneisen_parameter": 0.65, "slope_cm-1_per_GPa": 13.8, "kinetic_energy_and_motion": "F 100%"}, {"frequency_cm-1": 252, "symmetry": "Ag", "allowed_in": "Raman", "gruneisen_parameter": 0.17, "slope_cm-1_per_GPa": 4.1, "kinetic_energy_and_motion": "F 100%"}, {"frequency_cm-1": 277, "symmetry": "Au", "allowed_in": "infrared", "gruneisen_parameter": 0.49, "slope_cm-1_per_GPa": 12.6, "kinetic_energy_and_motion": "Fe 45%, F 35%, Nb 20%; stretches Fe–F"}, {"frequency_cm-1": 278, "symmetry": "Ag", "allowed_in": "Raman", "gruneisen_parameter": 1.43, "slope_cm-1_per_GPa": 37.2, "kinetic_energy_and_motion": "F 100%; stretches Nb–F"}, {"frequency_cm-1": 291, "symmetry": "Au", "allowed_in": "infrared", "gruneisen_parameter": 0.7, "slope_cm-1_per_GPa": 19.0, "kinetic_energy_and_motion": "F 42%, Fe 36%, Nb 22%; stretches Fe–F"}, {"frequency_cm-1": 346, "symmetry": "Au", "allowed_in": "infrared", "gruneisen_parameter": 0.6, "slope_cm-1_per_GPa": 19.5, "kinetic_energy_and_motion": "F 38%, Fe 37%, Nb 25%; stretches Fe–F"}, {"frequency_cm-1": 472, "symmetry": "Ag", "allowed_in": "Raman", "gruneisen_parameter": -0.19, "slope_cm-1_per_GPa": -8.3, "kinetic_energy_and_motion": "F 100%; stretches Nb–F and Fe–F"}, {"frequency_cm-1": 491, "symmetry": "Au", "allowed_in": "infrared", "gruneisen_parameter": -0.05, "slope_cm-1_per_GPa": -2.5, "kinetic_energy_and_motion": "F 81%, Nb 17%; stretches Nb–F"}, {"frequency_cm-1": 504, "symmetry": "Au", "allowed_in": "infrared", "gruneisen_parameter": -0.1, "slope_cm-1_per_GPa": -4.7, "kinetic_energy_and_motion": "F 79%, Nb 21%; stretches Nb–F"}, {"frequency_cm-1": 534, "symmetry": "Au", "allowed_in": "infrared", "gruneisen_parameter": 0.03, "slope_cm-1_per_GPa": 1.3, "kinetic_energy_and_motion": "F 74%, Nb 26%; stretches Nb–F"}, {"frequency_cm-1": 627, "symmetry": "Ag", "allowed_in": "Raman", "gruneisen_parameter": -0.11, "slope_cm-1_per_GPa": -6.6, "kinetic_energy_and_motion": "F 100%; stretches Nb–F and Fe–F"}], "bulk_modulus_GPa": 11, "percent_change_of_axes_for_1_percent_of_volume": {"a": 0.63, "b": 0.57, "c": 0.09}}, "structure": {"cell": {"a": 5.175, "b": 5.207, "c": 5.78, "alpha": 90.36, "beta": 119.16, "gamma": 118.04}, "sites": [["Fe", "1a", 0, 0, 0], ["Nb", "1g", 0, 0.5, 0.5], ["F", "2i", 0.1159, 0.2617, 0.7498], ["F", "2i", 0.1182, 0.3742, 0.2622], ["F", "2i", 0.5044, 0.1304, 0.2514]], "relaxed_in": "r²SCAN+U (U = 2.5 eV on Fe)", "starting_structure": "a measured one from the Crystallography Open Database"}, "ground_state": {"method": "r²SCAN+U", "program": "dft", "energy_above_hull_meV_per_atom": 2, "magnetic_order": "ferrimagnetic"}, "notes_on_the_results": {"notes": ["A separate calculation of its harmonic spectrum, by frozen waves, found no imaginary mode at its own wavevectors.", "The remaining notes are on the crystal's structure and ground state.", "The crystal has moments on Nb, which has no U, and in our tests on such compounds the gap in r²SCAN+U was typically a third of HSE06's."]}, "run_times": {"this_property": ["r²SCAN+U relaxation in a fixed cell, 11 runs (8 atoms, 7×7×7 k-mesh, spin-polarised): from 40 s (4 steps) to 74 s (7 steps) on 16 vCPUs (AMD EPYC), summing to 9.5 min.", "r²SCAN+U finite-difference Γ-point phonons with their ground state, 3 runs (8 atoms, 6×6×6 k-mesh, spin-polarised): 6.4 to 7.4 min each on 16 vCPUs (Intel Xeon), summing to 21 min.", "Together these used 8.1 vCPU-hours."]}}